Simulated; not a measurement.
{"formula": "AgInTeS", "space_group": "Cc", "property": "point defect", "of": {"defect": "N on Te's site"}, "method": {"name": "r²SCAN+rVV10 supercell at one k-point, searched from several starting structures in PBEsol, corrected for its size, and set against HSE06's band edges", "program": "VASP 6.6.1, with our DFT code for the band edges and the permittivity, and pydefect 0.10.1 for the correction", "known_error": "Twenty-four acceptors' levels were 0.26 eV from measured ones on average, and mostly too deep; formation energies were 0.5 eV off for Schottky and Frenkel pairs, nearly all in halides, and a like calculation of neutral oxygen vacancies was 0.8 eV off."}, "notes": ["Charges from +1 to −1 were calculated, in a supercell of 48 atoms whose images lie 11.4 Å apart. There, at one mean-value k-point, away from Γ, VASP relaxed eight defect structures with PBEsol, and then, with r²SCAN+rVV10, the best at each charge that the defect held. A relaxation stops, often at its first step in the second functional, once it is predicted to gain under 4 meV more in the first or 8 meV in the second, and that gain is counted. One that runs out of steps may have up to 50 meV left. The size correction (after Kumagai and Oba) uses a static permittivity of 10.8 to 12.1 by axis.", "Only the nearest neighbours are listed, so longer bonds may be left out.", "The remaining notes are on the crystal's structure and ground state.", "r²SCAN+rVV10 puts Cu's and Ag's filled d levels too high, so such a compound's gap is typically 0.6 to 1.1 eV too narrow, and can close."], "caution": "Some of these results are doubtful; see the notes after them.", "values": {"stable_charges": null, "transition_levels": null, "formation_energy_with_fermi_level_at_valence_band_top_eV": null, "formation_energy_with_fermi_level_in_mid_gap_eV": null}, "structure": {"cell": {"a": 8.691, "b": 8.729, "c": 7.32, "beta": 124.99}, "sites": [["Ag", "4a", 0, 0.1568, 0], ["In", "4a", 0.0345, 0.3861, 0.5001], ["Te", "4a", 0.1433, 0.1172, 0.7469], ["S", "4a", 0.1464, 0.3856, 0.2531]], "relaxed_in": "r²SCAN+rVV10", "starting_structure": "a calculated one from the Open Quantum Materials Database"}, "ground_state": {"method": "r²SCAN+rVV10", "program": "our DFT code", "energy_above_hull_meV_per_atom": 34, "magnetic_order": "none"}, "notes_on_the_results": {"notes": ["The band edges are HSE06's, by our DFT code, 1.2 eV apart. Aligned by the mean electrostatic potential, HSE06's valence-band top lies 0.32 eV below r²SCAN+rVV10's, and its conduction-band bottom 0.19 eV above r²SCAN+rVV10's, whose gap is 0.64 eV with the supercell's settings. These values leave out spin–orbit coupling, which narrows the ground state's gap by 0.05 eV. Unless it is said below, a deep level stays put while those edges move, so its depth changes by that edge's shift.", "The defect's levels aren't settled, since at a charge of +1 the whole cell rearranged. Started from the same rearrangement, the perfect supercell gains nothing that matters in PBEsol, so the rearrangement is the defect's own, and reaches too far for this cell.", "The study goes on without counting those runs of the defect, so none of the numbers below is settled. That leaves no calculated state at a charge of +1, though one there may be stable. It may lie far lower, so any formation energy below may be far too high, and any charge beyond those that were calculated is a guess. As the Fermi level rises through the gap, the defect's charge goes from 0 to −1. (0/−1) is shallow: no deeper state of its hole was found, and a hydrogen-like model with a calculated band mass of 0.38 free-electron masses binds it by roughly 0.04 eV.", "At a charge of −1, it has 2 In at 2.11 Å and 2 Ag at 2.23 Å, where Te had 2 Ag at 2.78 to 2.82 Å and 2 In at 2.78 Å, and lies 0.3 Å off the site, and 2 Ag atoms have moved 0.7 to 0.9 Å towards the defect's site.", "Formation energy, not settled: 3.41 eV with the Fermi level in mid-gap (3.94 eV at the valence-band top and 2.83 eV at the conduction-band bottom), under the conditions of growth that favour the defect most, with chemical potentials, counted from the elements at 0 K, of −1.03 eV for N and −0.24 eV for Te, in equilibrium with elemental Ag, N₂ gas at 1000 K and 1 bar and solid Ag₂Te from the Materials Project. These energies put the crystal 34 meV per atom above its competing phases of other formulas, so it is taken as level with them, which narrows the chemical potentials' range or fixes them.", "At a charge of +1 at least one starting structure didn't settle, or rearranged the whole cell, and is left out.", "These further numbers aren't settled. A state at a charge of +1 isn't counted, since the whole cell rearranged. If it is counted, then by r²SCAN+rVV10's own states, at +1, 0 and −1, the uncounted state at a charge of +1 misses being stable by 1.50 eV."]}, "run_times": {"this_property": ["Our DFT code, r²SCAN single point, 2 runs (8 atoms): 7 s (45 k-points) and 15 s (180 k-points) on 4 vCPUs (AMD EPYC).", "Our DFT code, r²SCAN single point with band energies (8 atoms, 5×5×5 k-mesh, bands at 171 k-points): 21 s on 16 vCPUs (AMD EPYC).", "Our DFT code, r²SCAN single point with band energies (8 atoms, 5×5×5 k-mesh, bands at 5 k-points): 23 s on 4 vCPUs (AMD EPYC).", "Our DFT code, HSE06 single point with band energies (8 atoms, 75 k-points, bands at 1 k-point): 2.2 min on 16 vCPUs (AMD EPYC).", "Our DFT code, HSE06 single point (8 atoms, 75 k-points): 1.8 min on 16 vCPUs (AMD EPYC).", "Our DFT code, r²SCAN single point with band energies (8 atoms, 80 k-points, bands at 4 k-points): 12 s on 4 vCPUs (AMD EPYC).", "Our DFT code, r²SCAN DFPT Γ-point phonons, permittivity and Born charges with their ground state (8 atoms, 180 k-points, further k-points of its own for the field's response): 2.6 min on 16 vCPUs (AMD EPYC).", "pydefect, finite-size charge corrections, 9 runs: 2 s each on 4 vCPUs, summing to 18 s.", "Its runs, timed or not, include those on the perfect crystal, and any on an element, but not those behind its hull of competing phases."]}}